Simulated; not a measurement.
{"formula": "AgAlGe2O6", "space_group": "C2/c", "property": "point defect", "of": {"defect": "interstitial H"}, "method": {"name": "HSE06 supercell at one k-point, with the atoms held where r²SCAN left them after a search in PBEsol, and corrected for its size", "program": "VASP 6.6.1, with our DFT code for the band gap and the permittivities, and pydefect 0.10.1 for the correction"}, "notes": ["Charges from +1 to −1 were calculated, in a supercell of 80 atoms whose images lie 10.2 Å apart. There, at one mean-value k-point, away from Γ, VASP relaxed twelve defect structures with PBEsol, and then, with r²SCAN, the best at each charge that the defect held. A relaxation stops, often at its first step in the second functional, once it is predicted to gain under 4 meV more in the first or 8 meV in the second, and that gain is counted. One that runs out of steps may have up to 50 meV left. The size correction (after Kumagai and Oba) uses a static permittivity of 6.1 to 8.9 by axis.", "Only its likeliest places were calculated, so a lower one may have been missed. Only the nearest neighbours are listed, so longer bonds may be left out.", "The remaining notes are on the crystal's structure and ground state.", "r²SCAN puts Cu's and Ag's filled d levels too high, so such a compound's gap is typically 0.8 to 1.5 eV too narrow, and can close."], "caution": "Some of these results are doubtful; see the notes after them.", "values": {"host_band_gap_eV": 3.24, "stable_charges": null, "transition_levels": [{"charges": "+1/-1", "above_valence_band_eV": null, "below_conduction_band_eV": null}]}, "structure": {"cell": {"a": 9.997, "b": 10.932, "c": 5.432, "beta": 112.04}, "sites": [["Ag", "4e", 0, 0.0978, 0.25], ["Al", "4e", 0, 0.7855, 0.25], ["Ge", "8f", 0.1907, 0.417, 0.1875], ["O", "8f", 0.0928, 0.2894, 0.045], ["O", "8f", 0.1233, 0.1125, 0.6932], ["O", "8f", 0.1537, 0.4577, 0.4688]], "relaxed_in": "r²SCAN", "starting_structure": "a calculated one from the Alexandria database"}, "ground_state": {"method": "r²SCAN", "program": "our DFT code", "energy_above_hull_meV_per_atom": 75, "magnetic_order": "none"}, "notes_on_the_results": {"notes": ["VASP then ran HSE06 on three of the defect's structures and on the perfect cell, with the atoms held. Those are the states that were stable in r²SCAN or might become so, and the hybrid hasn't tested any other charge. The valence-band top is the perfect cell's highest level, moved by r²SCAN's step from its k-point to the true top, and the gap of 3.2 eV is HSE06's by our DFT code.", "As the Fermi level rises through the gap, the defect's charge seems to go from +1 to −1. (+1/−1) isn't settled: at a charge of 0, the study in r²SCAN, with self-interaction taken out, traps its electron, and the hybrid binds it less than that study does, and by under 0.6 eV if at all, on a structure from that study. Whatever that state's energy, the charges +1 and −1 cross 2.99 eV above the valence-band top and 0.25 eV below the conduction-band bottom, so the donor level is at least that deep. The charge of −1 may not be stable at all, since the state at a charge of 0 may lie lower.", "Counting from the valence-band top, the study from r²SCAN's energies, in the same gap, has (+1/0) at 2.78 eV; (0/−1) at 2.89 eV. That study's energy at a charge of 0 isn't plain r²SCAN's, whose self-interaction tends to spread a carrier. The trapped electron's energy is taken from its orbital, as calculated in the same structure without that carrier. Not all of that study's levels are settled.", "At a charge of +1, it has 1 O at 1.06 Å. At a charge of −1, it has 1 Ge at 1.69 Å and 1 Ag at 1.84 Å.", "With self-interaction taken out, the study in r²SCAN traps an electron 0.46 eV from the conduction-band bottom, at a charge of 0. Methods can differ by half an eV or more on such a carrier, even on one structure.", "These further numbers aren't settled. A state at a charge of 0 isn't counted, since a carrier is bound less than in r²SCAN with its self-interaction taken out. If it is counted, then by HSE06's own states, at +1, 0 and −1, (+1/0) lies 0.10 eV inside the conduction band.", "HSE06 often makes so wide a gap too narrow, by a few tenths of an eV or, in the widest, by over 2 eV, so levels may lie further from one edge or both than is given, and one just inside the true gap may be missed."], "on_the_method": {"known_error": "This sort of defect wasn't checked systematically, but donors' levels deeper than 0.1 eV were 0.3 eV from measured ones on average, and anion vacancies' 0.5 eV."}}, "run_times": {"this_property": ["Our DFT code, r²SCAN single point (20 atoms, 36 k-points): 11 s on 4 vCPUs (AMD EPYC).", "Our DFT code, HSE06 single point with band energies (20 atoms, 36 k-points, bands at 1 k-point): 84 s on 16 vCPUs (AMD EPYC).", "Our DFT code, r²SCAN single point with band energies (20 atoms, 75 k-points, bands at 4 k-points): 15 s on 4 vCPUs (AMD EPYC).", "Our DFT code, r²SCAN DFPT Γ-point phonons, permittivity and Born charges with their ground state (20 atoms, 60 k-points, further k-points of its own for the field's response): 91 s on 16 vCPUs (AMD EPYC).", "pydefect, finite-size charge corrections, 21 runs: 2 to 3 s each on 4 vCPUs (AMD EPYC), summing to 51 s.", "Its runs, timed or not, include those on the perfect crystal, and the semilocal search for the defect's structures."]}}